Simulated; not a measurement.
{"formula": "TlDyCdCl6", "space_group": "P-31c", "property": "effective masses", "method": {"name": "r²SCAN+rVV10 without spin–orbit coupling or phonons, as the bare bands' conductivity masses, averaged over each edge's carriers at 300 K", "program": "Our DFT code and BoltzTraP2 26.3.1", "known_error": "We have no test with 4f electrons in the core, and in our tests against HSE06 with spin–orbit coupling, r²SCAN's mean masses were 8% off for the electrons of 12 semiconductors and 13% off for the holes of nine, which were mostly too light."}, "notes": ["A carrier's mass is the harmonic mean over directions.", "The distance to the next band is the least at one k-point, among the states within 0.1 eV of the edge.", "Spin–orbit coupling on its heavy atoms can change the masses markedly.", "Real 4f levels, which are left out, can lie within the gap, and then take the place of a band edge.", "The remaining notes are on the crystal's structure and ground state.", "Dy is calculated as trivalent, with its 4f electrons held in the core, so their moment and levels are left out. Its PAW file is pslibrary's, regenerated with an added f projector that was set by agreement with VASP.", "The gap in r²SCAN+rVV10 is usually too narrow, but the 4f levels that are left out, above all Pr's and Tb's, can really lie inside a wide gap, and make the real one narrower still.", "The ground state's values with spin–orbit coupling are our DFT code's without it, plus the changes that VASP finds in r²SCAN, since our DFT code can't add it with our PAW files that hold 4f electrons in the core."], "values": {"electron_mass_mₑ": 0.77, "electron_masses_by_direction_mₑ": {"in the ab plane": 0.62, "along c": 1.5}, "electron_density_of_states_mass_mₑ": 0.79, "effective_density_of_conduction_states_at_300_K_per_cm3": 1.8e+19, "conduction_bottom_at": "Γ", "distance_to_the_next_conduction_band_eV": 0.08, "hole_mass_mₑ": 1.4, "hole_masses_by_direction_mₑ": {"in the ab plane": 1.9, "along c": 0.88}, "hole_density_of_states_mass_mₑ": 2.2, "effective_density_of_valence_states_at_300_K_per_cm3": 8.5e+19, "valence_top_at": "Γ", "distance_to_the_next_valence_band_eV": 0.33}, "structure": {"cell": {"a": 6.866, "c": 13.315}, "sites": [["Tl", "2b", 0, 0, 0], ["Dy", "2c", "1/3", "2/3", 0.25], ["Cd", "2d", "2/3", "1/3", 0.25], ["Cl", "12i", -0.0008, 0.3762, 0.136]], "relaxed_in": "r²SCAN+rVV10", "starting_structure": "a calculated one from the Alexandria database"}, "ground_state": {"method": "r²SCAN+rVV10", "program": "our DFT code", "energy_above_hull_meV_per_atom": 39, "magnetic_order_without_4f_moments": "none"}, "run_times": {"this_property": ["Our DFT code, r²SCAN+rVV10 single point with band energies, 6 runs (18 atoms, 32 k-points): from 14 s (bands at 26 k-points) to 65 s (bands at 320 k-points) on 16 vCPUs (Intel Xeon), summing to 3.6 min.", "BoltzTraP2, band interpolation and Boltzmann transport (18 atoms, 4 bands, 250 irreducible k-points): 11 s on 4 vCPUs (AMD EPYC).", "Together these used 58 vCPU-minutes."]}}